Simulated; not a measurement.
{"formula": "La2ZrZn", "space_group": "P4mm", "property": "magnetic ground state among collinear orders", "method": {"name": "r²SCAN", "program": "dft", "known_error": "On metals with no moment on V to Ni or in an f shell in our tests, it told rightly whether a magnet has a net moment or is an antiferromagnet in 4 of 7, gave moments to 7 of 18 that have no magnetic order, and made weak magnets' moments several times too large. Its competing phases and elements may have used any of our builds. Put on one zero, their energies agreed within 0.13 meV per atom in nine of ten, but about one magnetic run in fifty ended in another state."}, "notes": ["The moments are spins alone, and a site's is that within a sphere whose radius is about 0.4 of its atom's shortest bond.", "A label such as La1 counts that element's sites, in the structure's order."], "caution": "Some of these results are doubtful; see the notes after them.", "structure": {"cell": {"a": 3.558, "c": 8.585}, "sites": [["La", "1a", 0, 0, 0], ["La", "1b", 0.5, 0.5, 0.3234], ["Zr", "1a", 0, 0, 0.5978], ["Zn", "1b", 0.5, 0.5, 0.7569]], "relaxed_in": "r²SCAN", "starting_structure": "a calculated one from the Alexandria database"}, "values": {"magnetic_order": "antiferromagnetic", "kind_of_order_is_decided_in_this_method": true, "net_moment_μB_per_formula_unit": 0.0, "site_moments_μB": {"La1": [0.23, -0.23], "La2": [0.07, -0.07], "Zr": [0.24, -0.24]}, "list_of_orders": [{"order": "spins opposed in all of the La1–Zr pairs at 3.48 Å, all at 4.97 Å and all at 4.99 Å", "energy_meV_per_magnetic_atom": -4.7}, {"order": "the ground state's order (spins opposed in none of the La1–Zr pairs at 3.48 Å, none at 4.97 Å and all at 4.99 Å)", "energy_meV_per_magnetic_atom": -4.3}, {"order": "no moments", "energy_meV_per_magnetic_atom": 0}]}, "ground_state": {"method": "r²SCAN", "program": "dft", "energy_above_hull_meV_per_atom": 106}, "notes_on_the_results": {"notes": ["By their coarse meshes of k-points, the list's energies can be several meV off.", "Spins are parallel out to 5.03 Å, and opposed in all of the La1–Zr pairs at 5.13 Å and in none at 6.10 Å. The spins form (001) layers 3.5 to 5.1 Å apart, two up and two down. DFT often gives a metal weak moments that the real one lacks, so this one's may not be real.", "This is the lowest state found from eight collinear starts. The list's distances and energies, per magnetic atom, are from rougher runs with fewer k-points, on the structure relaxed from parallel spins. With the two compared states relaxed and with the full k-points, this state lies 8.3 meV per magnetic atom below the state without moments. The order that is lowest in the list ends 1.2 meV per magnetic atom above this one. The atoms that count as magnetic here are half of the La and all of the Zr."]}}